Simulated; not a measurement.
{"formula": "BaAgAu3", "space_group": "Cmcm", "property": "plasma frequency and Fermi velocity", "method": {"name": "r²SCAN", "program": "The DFT code and BoltzTraP2 26.3.1", "known_error": "In our tests on 28 metals, its plasma frequencies missed the measured ones by 13% in the median and were mostly too high, most of all in the magnets Fe and FeSn, at 1.7 and 2.6 times the measured."}, "notes": ["BoltzTraP2 interpolated the bands from 7356 irreducible k-points. The sums over the Fermi surface are at 300 K, without spin–orbit coupling. The plasma frequency is Drude's, unscreened. All electrons are taken to have one mean free path λ, which isn't calculated. Correlations that make electrons heavier are left out."], "structure": {"cell": {"a": 6.9, "b": 11.036, "c": 6.431}, "sites": [["Ba", "4c", 0, 0.2348, 0.25], ["Ag", "4c", 0, 0.9114, 0.25], ["Au", "4c", 0, 0.6665, 0.25], ["Au", "8e", 0.293, 0, 0]], "relaxed_in": "r²SCAN", "starting_structure": "a calculated one from the Alexandria database"}, "values": {"plasma_frequency_eV": 3.26, "rms_fermi_velocity_1e5_m_per_s": 8.06, "resistivity_times_mean_free_path_1e-16_ohm_m2": 39.2, "lowest_plasma_frequency_eV": 1.88, "highest_plasma_frequency_eV": 3.82, "resistivity_times_mean_free_path_along_best_axis_1e-16_ohm_m2": 29.2, "resistivity_times_mean_free_path_along_worst_axis_1e-16_ohm_m2": 102}, "ground_state": {"method": "r²SCAN", "program": "dft", "energy_above_hull_meV_per_atom": 49, "magnetic_order": "none"}, "notes_on_the_results": {"notes": ["The plasma frequency is 3.82 eV along a, 3.71 along c and 1.88 along b, with a root mean square of 3.26. On their own k-mesh, these sums have 0.15 states per eV and atom at the Fermi level.", "The resistivity times λ is 29.2 × 10⁻¹⁶ Ω m² along a, 30.7 along c and 102 along b, with a harmonic mean of 39.2."]}, "run_times": {"this_property": ["r²SCAN single point with band energies, 22 runs (10 atoms, 180 k-points): from 12 s (bands at 60 k-points) to 47 s (bands at 850 k-points) on 16 vCPUs (AMD EPYC), summing to 9.6 min.", "BoltzTraP2, band interpolation and Boltzmann transport, 5 runs (10 atoms): from 5 s (3 bands, 60 irreducible k-points) to 34 s (4 bands, 2,552 irreducible k-points) on 4 vCPUs (Intel Xeon), summing to 61 s.", "BoltzTraP2, band interpolation and Boltzmann transport (10 atoms, 4 bands, 7,356 irreducible k-points): 2.9 min on 32 vCPUs (AMD EPYC).", "Together these used 4.2 vCPU-hours."]}}